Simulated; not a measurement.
{"formula": "ZnTiO3", "space_group": "R-3c", "property": "quasiparticle band gap", "method": {"name": "G₀W₀ from r²SCAN with the DFT code's correction for the incomplete basis and the self-energy's off-diagonal terms, without phonons or spin–orbit coupling, but for the values that name the coupling", "program": "The DFT code, with the basis correction and the off-diagonal terms from", "known_error": "In our tests on 28 compounds of Ti, V or Cr, G₀W₀ from r²SCAN with the basis correction and the self-energy's diagonal alone missed 9 measured band gaps by 0.3 eV on average (by 6% in the median) and by 0.9 at worst, and was too wide in 7 and too narrow in 2. It lay from 0.27 eV below to 2.61 eV above the 19 measured optical gaps, which excitons can lower, and differed from them by 32% in the median. Spin–orbit coupling was included in 24 of those tests. This record also has the off-diagonal terms, which usually narrow the gaps of Zn's oxides. With them, we have no test against measurement on like compounds."}, "notes": ["For the gap with spin–orbit coupling, each band edge is moved as the coupling moves it in r²SCAN.", "Excitons absorb light below this gap: by some tens of meV in a covalent semiconductor, by up to several tenths of an eV in an oxide, and by 1 to 4 eV where molecular ions or separate groups, such as NO₂⁻ or VO₄³⁻, hold them.", "Coordinates of k are in the reciprocal axes of the conventional cell."], "caution": "Some of these results are doubtful; see the notes after them.", "structure": {"cell": {"a": 5.123, "c": 13.504}, "sites": [["Zn", "6a", 0, 0, 0.25], ["Ti", "6b", 0, 0, 0], ["O", "18e", 0.376, 0, 0.25]], "relaxed_in": "r²SCAN", "starting_structure": "a guess, made by putting other elements into a known structure and scaling its cell"}, "values": {"band_gap_eV": 3.96, "gap_type": "indirect, but nearly direct", "valence_top_at": "near k = (0, 0.03, 0.25)", "conduction_bottom_at": "zone-boundary point k = (0, 0.5, 1)", "least_direct_gap_eV": 4.0, "least_direct_gap_at": "Γ", "numerical_error_eV": 0.25, "quasiparticle_weight_at_valence_top": 0.74, "quasiparticle_weight_at_conduction_bottom": 0.73, "gap_between_the_same_states_in_r²SCAN_eV": 2.8, "gap_between_the_same_states_with_bare_exchange_eV": 15.9, "band_gap_with_spin_orbit_eV": 3.95, "least_direct_gap_with_spin_orbit_eV": 3.98}, "measured": ["Measured on ZnTiO3 (R-3): band gap 3.1 eV.", "Measured on ZnTiO3 (R-3): band gap 3.06 eV."], "ground_state": {"method": "r²SCAN", "program": "dft", "energy_above_hull_meV_per_atom": 67, "band_gap_eV": 2.77, "magnetic_order": "none"}, "notes_on_the_results": {"notes": ["Other k-points, in another valley or along a flat band, lie so near an edge in energy that whether the gap is direct is too close to tell. Taken at face value, the conduction band is 0.01 eV higher at Γ than at the zone-boundary point k = (0, 0.5, 1).", "On 64 k-points, with the screening and the empty bands cut off at 100 eV, G₀W₀'s gap is an unconverged 4.02 eV between the two states that form the edges with the basis correction, but before the bands mix. Extrapolating the mesh, from 27 and 64 points, changes that by +0.01 eV. The DFT code's own correction for the incomplete basis, taken from two further runs on that finer mesh, one without it and one with it and with the program's own choice of bands and screening cutoff, changes it by −0.05 eV. The self-energy's off-diagonal terms, which let the bands mix, are from one more run on that mesh, and change the gap by −0.03 eV. An edge lies between the mesh's points, where the correction is interpolated. The numerical error is about ±0.25 eV, mostly from the basis. The basis's share of that error isn't measured for this crystal, but is taken as 40% of the correction, and at least 0.25 eV. That of the mixing isn't estimated, and is left out.", "Where r²SCAN mixes Zn's filled 3d levels into the valence top, the off-diagonal terms can undo part of that and raise the top, though no second code has checked by how much.", "The weights Z, the gaps between the same states and any remark on the bands' order are for the states before they mix.", "The compact d levels of Ti and Zn converge very slowly with the basis in GW, so where they form a band edge, the gap rests on the DFT code's correction for that basis, and may be off by a few tenths of an eV. Its accuracy isn't established for Ti and Zn, where the error may be larger.", "Spin–orbit coupling changes r²SCAN's gap by under 0.02 eV.", "The quasiparticle equation is linearised, but for the off-diagonal terms' effect, which is the difference between its roots with and without them. The weights Z are from the runs without the basis correction.", "The DFT code gives the quasiparticle levels and their correction for the basis, and our own scripts extrapolate them in k-points and interpolate them onto a denser mesh of k-points.", "The remaining notes are on the crystal's structure and ground state.", "Another structure of this formula, one from the Materials Project in space group R-3, lies 58 meV per atom below the crystal."]}, "run_times": {"this_property": ["G₀W₀@r²SCAN quasiparticle energies with their ground state, 2 runs (10 atoms, 274 bands, 100 eV screening cutoff): 12 s (3×3×3 k-mesh) and 30 s (4×4×4 k-mesh) on 4 vCPUs (Intel Xeon).", "r²SCAN single point with band energies, 2 runs (10 atoms, 108 k-points): 7 s (bands at 5 k-points) and 7 s (bands at 3 k-points) on 4 vCPUs (Intel Xeon).", "G₀W₀@r²SCAN quasiparticle energies without the basis correction, with their ground state (10 atoms, 4×4×4 k-mesh, 274 bands, 100 eV screening cutoff): 61 s on 4 vCPUs (Intel Xeon).", "G₀W₀@r²SCAN quasiparticle energies with the basis correction, with their ground state (10 atoms, 4×4×4 k-mesh, 212 bands, 101 eV screening cutoff): 77 s on 4 vCPUs (Intel Xeon).", "G₀W₀@r²SCAN quasiparticle energies with the basis correction and off-diagonal terms, with their ground state (10 atoms, 4×4×4 k-mesh, 212 bands, 101 eV screening cutoff): 43 s on 4 vCPUs (Intel Xeon).", "r²SCAN+SOC single point with band energies (10 atoms, 108 k-points, with a search for the band edges over many further k-points): 14 s on 16 vCPUs (Intel Xeon).", "Together these used 20 vCPU-minutes."]}}